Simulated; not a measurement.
{"formula": "Zr5Sn3N", "space_group": "P6_3/mcm", "property": "electron–phonon coupling and superconductivity", "method": {"name": "Harmonic phonons and their coupling to the electrons by linear response in PBEsol, with spin–orbit coupling, and then the isotropic Eliashberg equations, with an assumed μ* of 0.13, the conventional value (arXiv:cond-mat/9604124), which we take at the phonons' root mean square energy", "program": "dft", "known_error": "In our tests on 11 heavy superconductors it gave 0.4 to 3.4 times the measured transition temperatures, and typically 0.8 times."}, "notes": ["The mesh of phonons stands for a supercell 11 Å wide. The electrons' smearing of 0.4 eV, with which the phonons were calculated, can hide a weak charge-density wave. For the sums over the Fermi surface, the phonons and their coupling were interpolated onto a much denser mesh.", "A transition temperature of zero means that none was found down to 0.1 K.", "Our own script gets the gap at 0 K, which is Δ and not 2Δ, from the isotropic transition by Mitrović's fit, the coherence length from that gap, and the penetration depth from λ and the plasma energy, as means over directions for a crystal without defects.", "It's in PBEsol since we don't run r²SCAN's linear response with spin–orbit coupling."], "caution": "Some of these results are doubtful; see the notes after them.", "structure": {"cell": {"a": 8.451, "c": 5.781}, "sites": [["Zr", "4d", "1/3", "2/3", 0], ["Zr", "6g", 0.2205, 0, 0.25], ["Sn", "6g", 0.5946, 0, 0.25], ["N", "2b", 0, 0, 0]], "relaxed_in": "r²SCAN", "starting_structure": "a calculated one from the Materials Project"}, "values": {"electron_phonon_coupling_lambda": 0.36, "lambda_by_the_element_that_moves": {"Zr": 0.19, "Sn": 0.14, "N": 0.03}, "three_lowest_branches_share_of_lambda_percent": 13, "most_strongly_coupled_share_of_the_zone_that_gives_half_of_lambda_percent": 43, "superconducting_temperature_K": 0.12, "superconducting_temperature_at_other_mu_star_K": {"0.10": 0.37, "0.16": 0}, "superconducting_temperature_anisotropic_K": 0.12, "superconducting_temperature_by_mcmillans_formula_K": 0.14, "superconducting_temperature_by_allen_and_dynes_formula_K": 0.14, "superconducting_gap_meV": 0.019, "london_penetration_depth_nm": 93, "coherence_length_nm": 2400, "sommerfeld_coefficient_with_phonon_enhancement_mJ_per_K2_per_mol_of_formula_units": 15, "states_of_both_spins_at_fermi_level_per_eV_per_atom": 0.52, "plasma_energy_eV": 2.5, "root_mean_square_fermi_speed_1e6_m_per_s": 0.29, "coupling_weighted_logarithmic_mean_phonon_energy_meV": 17, "coupling_weighted_root_mean_square_phonon_energy_meV": 22, "lambda_times_mean_square_phonon_energy_meV2": 170, "phonon_energy_below_which_half_of_lambda_lies_meV": 15, "highest_phonon_energy_meV": 65}, "ground_state": {"method": "r²SCAN", "program": "dft", "energy_above_hull_meV_per_atom": 0, "magnetic_order": "none"}, "notes_on_the_results": {"notes": ["The values aren't for the structure given, but for the one to which it relaxes again in PBEsol without spin–orbit coupling, where its volume is 2.7% smaller.", "The anisotropic transition temperature is from equations that let the gap vary over the Fermi surface, and follow the density of states away from the Fermi level. At a quarter of that temperature, the middle 90% of the states at the Fermi level have gaps of 0.015 to 0.020 meV, a spread of 27% of their mean. With a transition under 1 K, that spread is unsure, and isn't among the values.", "With an eighth of the points on the mesh for the Fermi surface, λ comes out within 1%, and the transition within 0.1 K. The full mesh's density of states is within 3% of the converged one. The phonons' own mesh wasn't refined."]}, "run_times": {"this_property": ["PBEsol single point, 2 runs (18 atoms): 7 s (36 k-points) and 25 s (324 k-points) on 4 vCPUs (Intel Xeon).", "PBEsol relaxation (18 atoms, 175 k-points, 5 steps): 11 s on 16 vCPUs (AMD EPYC).", "PBEsol+SOC DFPT electron–phonon coupling with its ground state, Boltzmann resistivity and Eliashberg equations (18 atoms, 6×6×6 k-mesh, 2×2×2 q-mesh, 14×14×14 fine k- and q-mesh): 2.0 h on 60 vCPUs (Intel Xeon).", "Together these used 118 vCPU-hours."]}}